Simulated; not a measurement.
{"formula": "CaZnSn", "space_group": "P6_3/mmc", "property": "surface energy and work function", "of": {"face": "(1 0 -1 0)", "termination": "half a plane of Ca, with ZnSn at 1.31 Å beneath it as cut"}, "method": {"name": "r²SCAN on a slab", "program": "dft", "known_error": "In our r²SCAN tests, work functions were 0.2 eV too low on average and up to 0.7 (37 faces of 16 crystals), and five elements' mean surface energies within 21% of measurement; compounds' are untested."}, "notes": ["The surface stress is rough: in our test on one face of a metal, it went from 0.8 to 1.9 N/m with the mesh and the thickness.", "The cut leaves half of one plane on each side, and a face that ends in a whole plane can have very different values.", "The cut breaks 15.7 Ca–Sn (3.36 Å), 15.7 Ca–Zn (3.36 Å) and 5.2 Zn–Sn (2.62 Å) bonds per nm², for the two new faces together.", "The slab is bare and stoichiometric. A learned potential (PET-OMat) chose its cut and starting positions, from which r²SCAN relaxed it, with its middle held. A reconstruction may have been missed, and no other thickness was tried.", "The values leave out spin–orbit coupling.", "The remaining notes are on the crystal's structure and ground state.", "A real form can lie above another if it is made at high pressure or temperature. DFT can also misrank two forms, as r²SCAN puts rutile above anatase, and hcp Co above bcc."], "caution": "Some of these results are doubtful; see the notes after them.", "structure": {"cell": {"a": 4.538, "c": 8.436}, "sites": [["Ca", "2a", 0, 0, 0], ["Zn", "2c", "1/3", "2/3", 0.25], ["Sn", "2d", "1/3", "2/3", 0.75]], "relaxed_in": "r²SCAN", "starting_structure": "a calculated one from the Materials Project", "slab": {"atoms": 24, "thickness_A": 15.7, "surface_cell": {"a": 4.54, "b": 8.44, "gamma": 90.0}}}, "values": {"surface_energy_J_per_m2": 1.01, "work_function_eV": 2.45, "tensile_surface_stress_averaged_over_directions_N_per_m": -0.1, "outer_atoms_move_out_from_slab_middle_A": {"Ca": -0.24}}, "ground_state": {"method": "r²SCAN", "program": "dft", "energy_above_hull_meV_per_atom": 24, "magnetic_order": "none"}, "notes_on_the_results": {"notes": ["Relaxed in a learned potential, the crystal itself gains a little by distorting, which may have lowered this surface energy by up to 0.05 J/m².", "Another cut of this face gives 0.89 J/m².", "The remaining notes are on the crystal's structure and ground state.", "The crystal lies 24 meV per atom above another structure of this formula, a measured one (COD 1527393) in space group P6_3mc."]}, "run_times": {"this_property": ["The learned potential PET-OMat, first guess at the structure, which DFT may not use (6 atoms): 11 s on 4 vCPUs (AMD EPYC).", "The learned potential PET-OMat, screening and relaxations of candidate slabs, 4 runs (at most 112 atoms): from 22 s (1 face) to 3.5 min (13 faces) on 16 vCPUs (Intel Xeon), summing to 5.5 min.", "r²SCAN relaxation in a fixed cell, 4 runs (cell with vacuum): from 21 s (12 atoms, 64 k-points, 5 steps) to 55 s (24 atoms, 40 k-points, 8 steps) on 16 vCPUs (AMD EPYC), summing to 2.8 min.", "r²SCAN single point, 3 runs (cell with vacuum): from 41 s (24 atoms, 84 k-points) to 46 s (42 atoms, 35 k-points) on 16 vCPUs (AMD EPYC), summing to 2.2 min.", "r²SCAN single point, 4 runs: from 15 s (6 atoms, 1,152 k-points) to 51 s (6 atoms, 1,428 k-points) on 4 vCPUs (AMD EPYC), summing to 2.6 min.", "r²SCAN single point with band energies (42 atoms, 35 k-points, bands at 14 k-points, cell with vacuum): 91 s on 16 vCPUs (AMD EPYC).", "r²SCAN relaxation in a fixed cell (24 atoms, 40 k-points, cell with vacuum, 6 steps): 2.1 min on 4 vCPUs (Intel Xeon Platinum 8488C).", "r²SCAN single point, 2 runs: 42 s (12 atoms, 672 k-points) and 2.0 min (24 atoms, 84 k-points, cell with vacuum) on 4 vCPUs (Intel Xeon).", "Together these used 3.7 vCPU-hours.", "These runs were for 5 cuts of its faces together."]}}